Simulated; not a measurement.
{"formula": "CsTl2F7", "space_group": "Cmmm", "property": "electric field gradients and quadrupole couplings", "method": {"name": "r²SCAN", "program": "dft", "known_error": "In our tests on 74 crystals, 83 quadrupole couplings of various elements lay typically 10% from the measured ones, and within 25% four times in five, though small ones can be far off."}, "notes": ["The gradients are for atoms at rest. Vzz is the tensor's principal value of largest size. A coupling is the size of eQVzz/h, for the isotope's tabulated quadrupole moment Q (Stone, IAEA, INDC(NDS)-0833, 2021). A site's number counts its element's sites in the structure's order.", "Spin–orbit coupling is left out, which can move the gradients at and beside Tl. In our tests it moved some heavy elements' by next to nothing, and Bi's in Bi₂Se₃ by over half.", "We haven't compared a gradient at Tl with measurement, so the known error doesn't cover it.", "The remaining notes are on the crystal's structure and ground state.", "The gap of a halide in r²SCAN is typically 25 to 35% too narrow, by our tests."], "caution": "Some of these results are doubtful; see the notes after them.", "structure": {"cell": {"a": 6.855, "b": 11.577, "c": 4.383}, "sites": [["Cs", "2a", 0, 0, 0], ["Tl", "4j", 0, 0.3088, 0.5], ["F", "2c", 0.5, 0, 0.5], ["F", "4i", 0, 0.2956, 0], ["F", "8q", 0.1891, 0.1465, 0.5]], "relaxed_in": "r²SCAN", "starting_structure": "a calculated one from the Alexandria database"}, "values": {"sites": {"Cs": {"Vzz_1e21_V_per_m2": 7.26, "asymmetry": 1.0, "isotope": "133Cs", "quadrupole_coupling_size_MHz": 0.602, "highest_NQR_line_MHz": 0.115}, "Tl": {"Vzz_1e21_V_per_m2": -8.94, "asymmetry": 0.72}, "F1": {"Vzz_1e21_V_per_m2": 16.3, "asymmetry": 0.18}, "F2": {"Vzz_1e21_V_per_m2": 15.6, "asymmetry": 0.04}, "F3": {"Vzz_1e21_V_per_m2": 8.3, "asymmetry": 0.72}}}, "ground_state": {"method": "r²SCAN", "program": "dft", "energy_above_hull_meV_per_atom": 0, "magnetic_order": "none"}, "notes_on_the_results": {"notes": ["Where the asymmetry is near 1, Vzz's sign and axis say little."]}, "run_times": {"this_property": ["r²SCAN single point with electric field gradients (10 atoms, 252 k-points): 17 s on 4 vCPUs (Intel Xeon)."]}}